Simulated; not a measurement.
{"formula": "Mg3RuPd2Sn3", "space_group": "P-62m", "property": "plasma frequency and Fermi velocity", "method": {"name": "r²SCAN", "program": "The DFT code and BoltzTraP2 26.3.1", "known_error": "In our tests on 28 metals, its plasma frequencies missed the measured ones by 13% in the median and were mostly too high, most of all in the magnets Fe and FeSn, at 1.7 and 2.6 times the measured."}, "notes": ["BoltzTraP2 interpolated the bands from 1708 irreducible k-points. The sums over the Fermi surface are at 300 K, without spin–orbit coupling. The plasma frequency is Drude's, unscreened. All electrons are taken to have one mean free path λ, which isn't calculated. Correlations that make electrons heavier are left out."], "structure": {"cell": {"a": 7.566, "c": 3.369}, "sites": [["Mg", "3f", 0.3845, 0, 0], ["Ru", "1a", 0, 0, 0], ["Pd", "2d", "1/3", "2/3", 0.5], ["Sn", "3g", 0.7203, 0, 0.5]], "relaxed_in": "r²SCAN", "starting_structure": "a calculated one from the Alexandria database"}, "values": {"plasma_frequency_eV": 3.93, "rms_fermi_velocity_1e5_m_per_s": 5.46, "resistivity_times_mean_free_path_1e-16_ohm_m2": 19.6, "lowest_plasma_frequency_eV": 3.15, "highest_plasma_frequency_eV": 4.27, "resistivity_times_mean_free_path_along_best_axis_1e-16_ohm_m2": 17.4, "resistivity_times_mean_free_path_along_worst_axis_1e-16_ohm_m2": 26.3}, "ground_state": {"method": "r²SCAN", "program": "dft", "energy_above_hull_meV_per_atom": 8, "magnetic_order": "none"}, "notes_on_the_results": {"notes": ["The plasma frequency is 4.27 eV in the ab plane and 3.15 along c, with a root mean square of 3.93. On their own k-mesh, these sums have 0.37 states per eV and atom at the Fermi level.", "The resistivity times λ is 17.4 × 10⁻¹⁶ Ω m² in the ab plane and 26.3 along c, with a harmonic mean of 19.6."]}, "run_times": {"this_property": ["r²SCAN single point with band energies, 2 runs (9 atoms, 324 k-points): 24 s (bands at 56 k-points) and 35 s (bands at 120 k-points) on 4 vCPUs (AMD EPYC).", "r²SCAN single point with band energies, 8 runs (9 atoms, 324 k-points): from 17 s (bands at 266 k-points) to 25 s (bands at 854 k-points) on 16 vCPUs (AMD EPYC), summing to 2.9 min.", "BoltzTraP2, band interpolation and Boltzmann transport, 5 runs (9 atoms, 5 bands): from 8 s (56 irreducible k-points) to 32 s (1,708 irreducible k-points) on 4 vCPUs, summing to 71 s.", "Together these used 55 vCPU-minutes."]}}